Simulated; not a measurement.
{"formula": "Ac3NpP2N8", "space_group": "P-3m1", "property": "Mössbauer parameters", "of": {"nucleus": "237Np"}, "method": {"name": "r²SCAN", "program": "dft", "known_error": "In our tests its isomer shifts missed 6 measured ones by 6 mm/s on average, of a range of 92."}, "notes": ["The parameters are for atoms at rest. They are calculated with harder PAW data than usual. Velocities are for the γ ray of 59.54 keV. The coupling is eQVzz, for the ground level's tabulated quadrupole moment Q of +3886 mb (Stone, IAEA, INDC(NDS)-0833, 2021).", "The isomer shift is against NpAl₂, from the density at the nucleus by a straight line that is fitted to the measured shifts of 6 sites. So few sites, of which only one is in a metal, make the known error itself unsure. The one of Np(VI) was missed by 16 mm/s when it was left out of the fit. We haven't compared this nucleus's calculated couplings with measured ones.", "Spin–orbit coupling is left out, which can move the gradients at and beside Np. In our tests it moved some heavy elements' by next to nothing, and Bi's in Bi₂Se₃ by over half.", "The gradients are those of the magnetic state, whose order, uneven filling of the orbitals or slight distortion can give a site a gradient or an asymmetry that the structure's symmetry forbids.", "The remaining notes are on the crystal's structure and ground state.", "A partly filled 5f shell has several states in r²SCAN, and a calculation can end in one that is up to 0.1 eV per atom above the lowest, with another gap and another ranking of the magnetic orders.", "The ground state's moments on neptunium are the spins alone, without the orbital moments that spin–orbit coupling brings. The real moments on neptunium, and their order, may be quite different, or they may vanish.", "r²SCAN puts the filled 5f levels of neptunium too high and the empty ones too low, so the real gap may be much wider than r²SCAN's.", "The ground state's two gaps alone don't show whether spin–orbit coupling has inverted the bands.", "With spin–orbit coupling a gap in r²SCAN is usually too narrow, unless the bands are inverted, so it needn't be nearer the real one than the gap without.", "r²SCAN can choose the wrong magnetic order, or give one to a crystal that really has none."], "caution": "The crystal's structure or ground state is in some doubt; see the notes after the results.", "structure": {"cell": {"a": 5.711, "c": 7.28}, "sites": [["Ac", "1a", 0, 0, 0], ["Ac", "2d", "1/3", "2/3", 0.321], ["Np", "1b", 0, 0, 0.5], ["P", "2d", "1/3", "2/3", 0.7792], ["N", "2d", "1/3", "2/3", 0.9974], ["N", "6i", 0.1782, 0.8218, 0.6875]], "relaxed_in": "r²SCAN", "starting_structure": "a calculated one from the Alexandria database"}, "values": {"sites": {"Np": {"isomer_shift_mm_per_s": -33, "quadrupole_coupling_mm_per_s": null}}}, "ground_state": {"method": "r²SCAN", "program": "dft", "energy_above_hull_meV_per_atom": 0, "magnetic_order": "antiferromagnetic", "kind_of_order_is_decided_in_this_method": false}, "notes_on_the_results": {"notes": ["At Np the calculation gives a quadrupole coupling eQVzz of −6.41 mm/s, from Vzz = −3.27 along c and η = 0, with Vzz in 10²¹ V/m².", "No quadrupole coupling is given as a value, since the f shell may be partly filled, and this calculation can't be relied on for which of its orbitals are filled.", "No hyperfine field is given, since at Np it usually comes mostly from the 5f electrons' orbital moment, which needs spin–orbit coupling.", "The remaining notes are on the crystal's structure and ground state.", "The magnetic order is undecided, since the lowest states are too close to rank with confidence.", "The gap depends on the order: in r²SCAN and on the same k-points, another state, with a net moment of 2.0 μB per formula unit, has a gap that is 0.08 eV narrower."]}, "run_times": {"this_property": ["r²SCAN single point with electric field gradients (28 atoms, 144 k-points, spin-polarised, 800 eV cutoff): 60 s on 16 vCPUs (Intel Xeon)."]}}